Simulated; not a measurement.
{"formula": "BaGa2GeS6", "space_group": "P1", "property": "large polarons", "method": {"name": "r²SCAN, by Fröhlich's model and Feynman's solution of it, from the band masses, the Born charges and the vibrations at Γ", "program": "dft", "known_error": "In our tests on six simple semiconductors and halides, the electrons' coupling lay within 20% of the value that follows from measurements in five (listed by Devreese, arXiv:cond-mat/0004497) and was half of it in CuCl (whose measured phonon we took from memory), and holes, edges of d or f bands and compounds of Pb, Bi or Po weren't tested."}, "notes": ["Masses are in electron masses, at the polar phonons' energy from each band edge, and α is the Fröhlich coupling. The model leaves out short-range forces, which can trap a carrier whatever its α.", "Here k is in the reciprocal vectors of the cell that is given.", "The remaining notes are on the crystal's structure and ground state.", "The gap in r²SCAN is typically 20 to 30% too narrow, by our tests."], "structure": {"cell": {"a": 6.245, "b": 6.287, "c": 6.389, "alpha": 99.55, "beta": 102.36, "gamma": 99.21}, "sites": [["Ba", "1a", 0, 0, 0], ["Ga", "1a", 0.2026, 0.4759, 0.5876], ["Ga", "1a", 0.4652, 0.6126, 0.174], ["Ge", "1a", 0.6181, 0.1887, 0.4479], ["S", "1a", 0.1296, 0.5603, 0.2535], ["S", "1a", 0.2946, 0.1356, 0.5388], ["S", "1a", 0.4277, 0.7439, 0.8619], ["S", "1a", 0.5659, 0.2763, 0.1216], ["S", "1a", 0.748, 0.8777, 0.4159], ["S", "1a", 0.8837, 0.4138, 0.7164]], "relaxed_in": "r²SCAN", "starting_structure": "a calculated one from the Materials Project"}, "values": {"electron_frohlich_coupling": 3.61, "electron_polaron_binding_meV": 81, "electron_polaron_mass_m_e": 3.2, "hole_frohlich_coupling": null, "hole_polaron_binding_meV": null, "hole_polaron_mass_m_e": null, "mean_longitudinal_polar_phonon_meV": 21}, "ground_state": {"method": "r²SCAN", "program": "dft", "energy_above_hull_meV_per_atom": 0, "magnetic_order": "none"}, "notes_on_the_results": {"notes": ["ε∞ is 5.29 and ε₀ is 13.1, and 1/ε∞ − 1/ε₀, as a mean over directions, is 0.113. The longitudinal polar modes that screen most lie between 8 and 52 meV. One mean stands for them only roughly.", "Electrons, at a point near k = (0.29, 0.38, −0.46): the conductivity mass is 1.1, and α uses ⟨√m⟩² = 1.4. Summed over the polar modes, α is 3.61, and with a mean phonon of 21 meV the length √(ħ/2mω) is 11.4 Å. The polaron is bound by 80.6 meV, and its mass is 3.2. With the band's anisotropy, the coupling adds to the polaron's mass, to first order, as α = 4.72 would in a round band. By direction and band, the masses run from about 0.50 to 6.8 or more, so one mass stands for them only roughly. At 0.41 Å⁻¹ from this edge the band is still within 0.03 eV of it, where even the heaviest fitted mass would put it 0.09 eV away. So the band is flatter along that way than the model takes it to be, or has another valley there, and these carriers' values are rough. Another valley at the zone-boundary point k = (0, 0.5, 0), 0.12 eV further from the gap, is left out.", "Holes, at a point near k = (0.28, 0.26, 0.26): the conductivity mass is 1.3, and α uses ⟨√m⟩² = 1.3. Summed over the polar modes, α is 3.53, and with a mean phonon of 21 meV the length √(ħ/2mω) is 11.6 Å. The polaron is bound by 78.7 meV, and its mass is 3.1. The conductivity mass and the polaron's mass are unsure, since they depend on how the band is interpolated and averaged between the calculated directions. None of these numbers for the holes counts as a value, since in r²SCAN another valley at Γ, or a flat stretch of the band, lies within 0.05 eV of their edge, and the model leaves that out.", "Each band within 0.12 eV of an edge is calculated out to 0.4 Å⁻¹ from it, and interpolated smoothly between the calculated directions. The conductivity mass is from the carriers' mean squared speed in those bands, by Boltzmann's weights. Their kT is set to two fifths of the phonons' energy, so that a parabolic band's current would be carried at that energy.", "For the coupling and the range of masses, a band is taken as a parabola in each direction, which understates α and the polaron's mass where it flattens further out. Where it doesn't reach the phonons' energy, the parabola is fitted where it comes nearest to that, and is rough. In the coupling, a split-off band counts by its Boltzmann factor at 300 K, or is left out if it's over 0.04 eV away and flat in some direction. A polaron's mass is the conductivity mass times the factor that Feynman's whole solution gives for the ellipsoid that best fits its band."]}, "run_times": {"this_property": ["r²SCAN DFPT Γ-point phonons, permittivity and Born charges with their ground state (10 atoms, 48 k-points, further k-points of its own for the field's response): 5 s on one H100 GPU.", "r²SCAN single point with band energies, 2 runs (10 atoms, 48 k-points, bands at 393 k-points): 19 to 20 s each on 16 vCPUs (AMD EPYC).", "r²SCAN single point with band energies, 6 runs (10 atoms, 48 k-points): from 12 s (bands at 1 k-point) to 26 s (bands at 59 k-points) on 4 vCPUs (AMD EPYC), summing to 1.8 min.", "r²SCAN single point with band energies, 4 runs (10 atoms, 48 k-points): from 13 s to 48 s (both of those: bands at 30 k-points) on 4 vCPUs (Intel Xeon), summing to 2.0 min.", "Together these used 26 vCPU-minutes and 5 s of an H100."]}}